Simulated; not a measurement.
{"formula": "CsRbCoBr4", "space_group": "P2_1/m", "property": "band gap", "method": {"name": "HSE06, without phonons or spin–orbit coupling", "program": "dft", "known_error": "In our tests on 44 magnetic insulators of 3d metals, HSE06 missed the measured gap, mostly an edge of absorption, by 0.7 eV on average, and was usually too wide."}, "notes": ["Whether the gap is direct is judged in the zone of the magnetic cell, which is twice as large as the crystal's primitive cell and folds its bands.", "Excitations within a partly filled d shell can absorb light far below this gap.", "The remaining notes are on the crystal's structure and ground state.", "r²SCAN+U+rVV10 can choose the wrong magnetic order, or give one to a crystal that really has none."], "structure": {"cell": {"a": 6.875, "b": 7.491, "c": 10.297, "beta": 111.71}, "sites": [["Cs", "2e", 0.164, 0.25, 0.4021], ["Rb", "2e", 0.3031, 0.25, 0.9703], ["Co", "2e", 0.6718, 0.25, 0.781], ["Br", "2e", 0.8493, 0.25, 0.0342], ["Br", "2e", 0.9022, 0.25, 0.6541], ["Br", "4f", 0.4501, -0.0088, 0.7224]], "relaxed_in": "r²SCAN+U+rVV10 (U = 2.3 eV on Co)", "starting_structure": "a calculated one from the Alexandria database"}, "values": {"band_gap_eV": 4.21, "gap_type": "indirect, but nearly direct", "least_direct_gap_eV": 4.24, "sizes_of_the_largest_moments_within_atomic_spheres_μB": {"Co": 2.59}}, "ground_state": {"method": "r²SCAN+U+rVV10", "program": "dft", "energy_above_hull_meV_per_atom": 0, "band_gap_eV": 3.26, "magnetic_order": "antiferromagnetic"}, "run_times": {"this_property": ["HSE06 single point with band energies (28 atoms, 9 k-points, bands at 8 k-points, spin-polarised): 2.4 min on 32 vCPUs (Intel Xeon)."]}}